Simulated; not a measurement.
{"formula": "PrMn2O5", "space_group": "Pbam", "property": "orbital make-up of the electronic states", "method": {"name": "r²SCAN+U (U = 1.7 eV on Mn), with Löwdin's projections of the states", "program": "our DFT code", "known_error": "In our tests on eleven compounds of Cr to Ni, VASP's U, which acts on other orbitals than our DFT code's, gave the d states 1 to 9 points more of the valence edge, in one made the lowest empty state another band's, and moved the d states' centre up by up to 0.4 eV and the anion's p down by up to 0.6 in the five where those were compared, while another choice of orbitals often changes a share by 10 to 60% of itself."}, "notes": ["Our DFT code projects the states on free atoms' orbitals, made orthogonal by Löwdin's method, and our own script averages over energy, so counts and shares are approximate.", "A shell's centre is the mean energy of the middle 80% of its filled states, over all its element's atoms, and its marks are the means around their 10% and 90% points. Its count includes its share of the bonds, so a formally empty shell has one too.", "What a shell has below the lowest energy that is counted, as in the 2s bands of N, O and F, is left out, so its count can be short.", "Energies are from the valence-band top, and states are counted down to −12 eV. A shell may have gaps between its marks, so its centre is a mean and needn't be a level. Weight in a distant band can pull a mark far out, and the centre too.", "The U lowers the filled states of the shell that it acts on and raises the empty ones, so these figures depend on its size.", "The shares of the highest filled and the lowest empty state are means over any states that are degenerate with them. Those within 0.3 eV can differ, since a flatter band nearby can outweigh that state.", "The rest of the states lies in shells that aren't named, such as most elements' outer s, or in no orbital, as between the atoms. Most metals' empty p shells aren't projected on, so their neighbours' counts and shares take in part of that weight.", "The d shell of Pr is wide enough to take in part of the neighbours' states, so its weight in the filled states can be too high.", "The remaining notes are on the crystal's structure and ground state.", "Pr is calculated as trivalent, with its 4f electrons held in the core, so their moment and levels are left out. Its PAW file is pslibrary's, regenerated with an added f projector that was set by agreement with VASP.", "Pr's filled 4f level can really lie above the anions' bands, and narrow the gap greatly.", "In our tests on oxides, the gap in r²SCAN with a U missed measured ones by 0.5 eV on average, and was about as often too wide as too narrow.", "r²SCAN+U can choose the wrong magnetic order, or give one to a crystal that really has none."], "caution": "The crystal's structure or ground state is in some doubt; see the notes after the results.", "values": {"filled_shells": {"Pr 5d": {"electrons_per_atom": 1.2, "centre_eV": -3.22, "lower_mark_eV": -5.2, "upper_mark_eV": -1.3}, "Mn 3d": {"electrons_per_atom": 4.8, "centre_eV": -3.58, "lower_mark_eV": -5.6, "upper_mark_eV": -0.9}, "O 2p": {"electrons_per_atom": 5.0, "centre_eV": -2.79, "lower_mark_eV": -5.0, "upper_mark_eV": -0.8}}, "shares_within_0.3_eV_of_the_valence_band_top_percent": {"O 2p": 64, "Mn 3d": 32, "Pr 5d": 1, "the rest": 4}, "shares_within_0.3_eV_of_the_conduction_band_bottom_percent": {"Mn 3d": 55, "O 2p": 34, "Pr 5d": 3, "the rest": 8}, "shares_of_the_highest_filled_state_percent": {"O 2p": 61, "Mn 3d": 34, "the rest": 4}, "shares_of_the_lowest_empty_state_percent": {"Mn 3d": 58, "O 2p": 29, "Pr 5d": 3, "the rest": 9}}, "structure": {"cell": {"a": 7.588, "b": 8.686, "c": 5.739}, "sites": [["Pr", "4g", 0.1427, 0.3273, 0], ["Mn", "4e", 0, 0, 0.2584], ["Mn", "4h", 0.0889, 0.6489, 0.5], ["O", "4f", 0, 0.5, 0.2796], ["O", "4g", 0.1549, 0.0505, 0], ["O", "4h", 0.1513, 0.0617, 0.5], ["O", "8i", 0.0961, 0.7944, 0.251]], "relaxed_in": "r²SCAN+U (U = 1.7 eV on Mn)", "starting_structure": "a measured one from the Crystallography Open Database"}, "ground_state": {"method": "r²SCAN+U", "program": "our DFT code", "energy_above_hull_meV_per_atom": 0, "magnetic_order_without_4f_moments": "antiferromagnetic"}, "notes_on_the_results": {"notes": ["The remaining notes are on the crystal's structure and ground state.", "The electrons with a U may settle in several states, and this is the lowest that a search found in this cell."]}, "run_times": {"this_property": ["Our DFT code, r²SCAN+U single point with density of states (64 atoms, 60 k-points, 320-point k-mesh for the density of states, spin-polarised): 18 min on 16 vCPUs (AMD EPYC)."]}}